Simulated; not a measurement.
{"formula": "MnIrSn", "space_group": "F-43m", "property": "relaxed structure and ground state", "method": {"name": "r²SCAN0", "program": "dft", "in_general": "The crystal is relaxed with density functional theory in a plane-wave PAW code, using r²SCAN0, a hybrid of r²SCAN with a quarter of exact exchange, with spin. DFT starts from a learned potential's guess (PET-MAD or PET-OMat) where that lies near the starting structure, and from the starting structure too where the guess goes far. A few collinear magnetic orders are tried wherever a moment survives, and the relaxation keeps the starting symmetry unless such an order lowers it. All this is at 0 K, for perfectly ordered crystals, without zero-point energy, spin–orbit coupling, a Hubbard U or long-range dispersion forces. Here r²SCAN relaxes each crystal first and searches its magnetic orders. r²SCAN0 then relaxes it again on a coarser k-mesh, and its energy is corrected to the usual mesh by the change that r²SCAN shows between the two. In HSE06, where we tested it, that leaves an error of about 2 meV per atom in an insulator, and up to 20 in a metal. Where both functionals give a crystal no moments and a gap of over 0.15 eV, and r²SCAN shows that the coarser mesh displaces its structure, that is corrected in the same way.", "caveats": ["In a magnetic alloy or element, r²SCAN0 has several states of the d orbitals, and one of lower symmetry may lie below this one. In our tests in HSE06 one did in four of eight such metals, by 0.04 to 0.21 eV per atom. Opposed spins can themselves lower the symmetry and reach such a state, so the difference between the two orders may be off by as much."]}, "notes": ["In a magnetic alloy or element, r²SCAN0 has several states of the d orbitals, and one of lower symmetry may lie below this one. In our tests in HSE06 one did in four of eight such metals, by 0.04 to 0.21 eV per atom. Opposed spins can themselves lower the symmetry and reach such a state, so the difference between the two orders may be off by as much.", "r²SCAN0 began from r²SCAN's result, and ran on a coarser k-mesh. Its energy is corrected to the usual mesh by the change that r²SCAN shows between the two, which in a metal leaves it uncertain by 5 to 20 meV per atom."], "caution": "Some of these results are doubtful; see the notes after them.", "structure": {"cell": {"a": 6.155}, "sites": [["Mn", "4a", 0, 0, 0], ["Ir", "4c", 0.25, 0.25, 0.25], ["Sn", "4b", 0.5, 0.5, 0.5]], "relaxed_in": "r²SCAN0", "starting_structure": "a calculated one from the Open Quantum Materials Database", "before_relaxation": {"space_group": "F-43m", "cell": {"a": 6.149}, "sites": [["Mn", "4a", 0, 0, 0], ["Ir", "4c", 0.25, 0.25, 0.25], ["Sn", "4b", 0.5, 0.5, 0.5]]}}, "values": {"volume_Å3_per_atom": 19.43, "density_g_per_cm3": 10.42, "formation_energy_eV_per_atom": -0.429, "band_gap_eV": 0.0, "magnetic_order": "antiferromagnetic", "net_spin_moment_μB_per_formula_unit": 0.0, "largest_atomic_spin_moment_μB": 4.27}, "notes_on_the_results": {"notes": ["Relaxed MnIrSn: space group F-43m, 3 atoms in the primitive cell, 19.43 Å³ per atom, 10.42 g/cm³", "Neighbours: Mn has 4 Ir at 2.66 Å and 6 Sn at 3.08 Å. Ir has 4 Mn at 2.66 Å and 4 Sn at 2.66 Å. Sn has 4 Ir at 2.66 Å and 6 Mn at 3.08 Å.", "Formation energy: −0.429 eV per atom, from antiferromagnetic δ-Mn (space group Im-3m, not its usual form), fcc Ir (space group Fm-3m) and grey Sn (space group Fd-3m).", "Magnetism: antiferromagnetic, with no net moment. Spins are opposed in half of the Mn–Mn pairs at 4.35 Å and in all at 6.15 Å. The spins form alternating (111) layers, 3.6 Å apart. The moments within atomic spheres, whose radii are about 0.4 of each atom's shortest bond and so grow with it, are Mn ±4.27, Ir ±0.05 μB. r²SCAN searched the magnetic orders from six collinear starts, and its best with opposed spins was then relaxed in r²SCAN0, as were parallel spins. In r²SCAN0 it lies 200 meV per Mn below them, give or take 60 on these k-meshes. In r²SCAN itself, the best order with opposed spins lies 175 meV per Mn below parallel spins.", "This order shifts atoms by up to 0.04 Å, which is averaged out in the structure above.", "r²SCAN had relaxed the crystal to 19.26 Å³ per atom.", "Band gap (r²SCAN0): none, so it is a metal."]}, "run_times": {"this_calculation": ["The learned potential PET-OMat, first guess at the structure, which DFT may not use (3 atoms): 10 s on 4 vCPUs (AMD EPYC).", "r²SCAN single point, 12 runs (spin-polarised): from 3 s (3 atoms, 6×6×6 k-mesh) to 59 s (12 atoms, 128 k-points, light settings) on 4 vCPUs, summing to 3.4 min.", "r²SCAN single point (12 atoms, 128 k-points, spin-polarised, light settings): 16 s on 16 vCPUs (Intel Xeon).", "r²SCAN relaxation (3 atoms, 9×9×9 k-mesh, spin-polarised, 4 steps): 6 s on 4 vCPUs (AMD EPYC).", "r²SCAN relaxation, 2 runs (spin-polarised): 11 s (6 atoms, 392 k-points, 5 steps) and 17 s (3 atoms, 15×15×15 k-mesh, 4 steps) on 16 vCPUs (Intel Xeon).", "r²SCAN0 single point, 4 runs (spin-polarised): from 49 s (3 atoms, 8×8×8 k-mesh) to 4.2 min (6 atoms, 256 k-points) on 16 vCPUs, summing to 9.6 min.", "r²SCAN0 relaxation, 2 runs (spin-polarised): 8.3 min (3 atoms, 8×8×8 k-mesh, 4 steps) and 11 min (6 atoms, 256 k-points, 6 steps) on 16 vCPUs.", "Together these used 8.2 vCPU-hours."]}}